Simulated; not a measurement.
{"formula": "Ba2Mg2B2TeO10", "space_group": "Cmce", "property": "relaxed structure and formation energy", "method": {"name": "r²SCAN", "program": "dft", "known_error": "On oxides and halides in our tests, it missed measured formation enthalpies by 0.07 eV per atom and volumes by 1% on average. Its competing phases and elements may have used any of our builds. Put on one zero, their energies agreed within 0.13 meV per atom in nine of ten, but about one magnetic run in fifty ended in another state."}, "notes": ["A learned potential took the relaxation's first steps, and DFT finished it. No distortion of lower symmetry was looked for, except any that an order of spins or orbitals brings, so the crystal may be unstable against one.", "The values with spin–orbit coupling rest on a further run, with no atom moved. All the others leave it out.", "The hull is built from a list of measured and predicted phases of these elements, in the same method. Most of those were relaxed by a learned potential and then loosely by DFT, which in a few left the potential's cell as it was.", "A label such as O1 counts that element's sites, in the structure's order.", "Our list of phases has no other structure of this formula, so none was compared.", "The gap in r²SCAN is typically 20 to 30% too narrow, by our tests."], "structure": {"cell": {"a": 6.184, "b": 10.406, "c": 12.959}, "sites": [["Ba", "8f", 0, 0.1628, 0.435], ["Mg", "8e", 0.25, 0.4138, 0.25], ["B", "8f", 0, 0.1611, 0.1976], ["Te", "4a", 0, 0, 0], ["O", "8f", 0, 0.0495, 0.2525], ["O", "8f", 0, 0.1582, 0.0891], ["O", "8f", 0, 0.2209, 0.7427], ["O", "16g", 0.2203, 0.079, 0.9185]], "relaxed_in": "r²SCAN", "before_relaxation": {"source": "a calculated one from the Open Quantum Materials Database", "space_group": "Cmce", "cell": {"a": 6.137, "b": 10.392, "c": 12.981}, "sites": [["Ba", "8f", 0, 0.1631, 0.4345], ["Mg", "8e", 0.25, 0.4134, 0.25], ["B", "8f", 0, 0.1612, 0.198], ["Te", "4a", 0, 0, 0], ["O", "8f", 0, 0.0487, 0.2525], ["O", "8f", 0, 0.1598, 0.0895], ["O", "8f", 0, 0.2206, 0.7439], ["O", "16g", 0.2237, 0.08, 0.9179]]}}, "values": {"formation_energy_eV_per_atom": -2.639, "energy_above_hull_meV_per_atom": 0, "cohesive_energy_eV_per_atom": 5.61, "band_gap_eV": 4.0, "gap_is_direct": false, "least_direct_gap_eV": 4.07, "density_g_per_cm3": 5.04, "volume_Å3_per_atom": 12.26, "magnetic_order": "none", "formation_energy_with_spin_orbit_eV_per_atom": -2.635, "band_gap_with_spin_orbit_eV": 4.01, "least_direct_gap_with_spin_orbit_eV": 4.07, "dimensions_of_bonding": 3, "is_polar": false, "nearest_neighbours_Å": {"B–O": 1.36, "Te–O": 1.91, "Mg–O": 2.09, "Ba–O": 2.64}, "neighbours": {"Ba": "11 O at 2.64 to 3.11 Å", "Mg": "6 O (4 at 2.09 and 2 at 2.19 Å) [MgO₆ octahedron, angles 85 to 96°]", "B": "3 O (2 at 1.36 and 1 at 1.41 Å)", "Te": "6 O (4 at 1.91 and 2 at 2.01 Å) [TeO₆ octahedron]", "O1 and O3": "1 B at 1.36 Å, 2 Mg at 2.09 Å and 1 Ba at 2.64 to 2.77 Å", "O2": "1 B at 1.41 Å, 1 Te at 2.01 Å (B–O–Te 126°) and 3 Ba (1 at 2.73 and 2 at 3.11 Å)", "O4": "1 Te at 1.91 Å, 1 Mg at 2.19 Å and 3 Ba (1 at 2.71, 1 at 3.02 and 1 at 3.06 Å)"}, "shortest_distances_of_other_pairs_Å": {"Ba–B": 3.08, "Mg–Mg": 3.09, "Ba–Ba": 3.78, "Ba–Mg": 3.85}, "lowest_mixture_of_other_formulas": [{"formula": "Ba2MgTeO6", "space_group": "Fm-3m", "share_of_atoms": 0.42, "formation_energy_eV_per_atom": -2.521, "structure_is_from": "OQMD"}, {"formula": "Ba4B8TeO19", "space_group": "Cc", "share_of_atoms": 0.269, "formation_energy_eV_per_atom": -2.712, "structure_is_from": "OQMD"}, {"formula": "Mg2B2O5", "space_group": "P2_1/c", "share_of_atoms": 0.227, "formation_energy_eV_per_atom": -2.85, "structure_is_from": "the Materials Project"}, {"formula": "Mg3TeO6", "space_group": "R-3", "share_of_atoms": 0.084, "formation_energy_eV_per_atom": -2.336, "structure_is_from": "the Materials Project"}], "energy_above_that_mixture_meV_per_atom": -8}, "notes_on_the_results": {"notes": ["Through its 11 O, Ba shares faces with 3 Ba and 3 Te, edges with 4 Mg and 1 B, and corners with 6 Ba, 2 Mg and 3 B. Through its 6 O, Mg shares edges with 4 Ba and 2 Mg, and corners with 2 Ba, 4 B and 2 Te. Through its 3 O, B shares an edge with 1 Ba, and corners with 3 Ba, 4 Mg and 1 Te. Through its 6 O, Te shares faces with 6 Ba, and corners with 4 Mg and 2 B.", "The formation energy is relative to bcc Ba, hcp Mg, α-rhombohedral B, trigonal Te and O₂ molecules.", "No moments survive from a start with parallel spins.", "The band gap is indirect, from the zone-boundary point k = (0, 1, 0) to Γ. The least direct gap lies at Γ. Here k is in the reciprocal axes of the conventional cell."]}, "run_times": {"relaxation_and_ground_state": ["The learned potential PET-MAD, first guess at the structure, which DFT may not use (34 atoms): 23 s on 4 vCPUs (Intel Xeon).", "r²SCAN single point, 2 runs (34 atoms): 14 s (16 k-points) and 27 s (24 k-points, spin-polarised) on 4 vCPUs (AMD EPYC).", "r²SCAN single point (34 atoms, 108 k-points): 14 s on 16 vCPUs (AMD EPYC).", "r²SCAN relaxation (34 atoms, 24 k-points, 6 steps): 11 s on 16 vCPUs (AMD EPYC).", "r²SCAN single point with band energies (34 atoms, 24 k-points, bands at 40 k-points): 10 s on 16 vCPUs (AMD EPYC).", "r²SCAN single point with band energies (34 atoms, 24 k-points, bands at 8 k-points): 22 s on 4 vCPUs (AMD EPYC).", "r²SCAN+SOC single point with band energies (34 atoms, 16 k-points, bands at 10 k-points): 28 s on 16 vCPUs (AMD EPYC).", "Together these used 23 vCPU-minutes."]}}